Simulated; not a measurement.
{"property": "capture of carriers at a defect's level", "host": "Hf₀.₅Zr₀.₅O₂ in hafnia's polar orthorhombic form, with Hf and Zr in alternate (001) planes", "formula": "HfZrO4", "space_group": "Pc", "defect": "La on a site of Hf next to La on a site of Hf", "symbol": "La_Hf–La_Hf", "level": "(0/-1)", "method": "Every value is calculated by DFT, and not measured, in our plane-wave PAW DFT code. Each is under its method's name: the screened hybrid HSE06; DD-r²SCAN, which is r²SCAN with a share of 1/ε∞ = 0.205 of unscreened exact exchange; the middle-range hybrid HISS; or plain r²SCAN, whose gap is too narrow. The cell has 144 sites, on r²SCAN's lattice, with one mean-value k-point and smooth cutoffs centred on 510 eV (HSE06 and HISS) and 540 eV (DD-r²SCAN and r²SCAN). Each charge's start came from a search of many sites, shapes and spins in r²SCAN and HSE06, on an earlier build. HSE06 relaxed those starts. To find two states that a downhill path joins, one charge's structure is then given the other charge and relaxed. Each method relaxed both states at those spins, and followed each along the line through the minima, with closed shells kept unpolarised. Lower electronic states were searched for at both minima's structures, and not at the other points. The points take a looser SCF tolerance than the default, which moved a test's energy by under 0.2 meV. Where the carrier leaves its orbital on the defect, the difference of the two curves is extended as a straight line. Levels have Kumagai and Oba's correction (Phys. Rev. B 89, 195205), and count from that method's own band edges. The ions beyond the cell are added, as a second vibration that a point charge displaces, to the relaxation energies, Huang–Rhys factors, light, barriers and cross-sections. Cross-sections follow Alkauskas, Yan and Van de Walle (Phys. Rev. B 90, 075202), on each method's anharmonic curves. All take HSE06's electron–phonon coupling with the bands within 26 meV of the edge, uncorrected for the cell's charge, and a point charge's Sommerfeld factor at HSE06's harmonic mean mass. That analysis is by our own code. There is no spin–orbit coupling, dispersion term, vibrational entropy or narrowing of the gap by vibrations.", "lab_check": {"result": "This kind missed most of the marks that were set before it was compared with measurements. Only its levels passed. The figures are HSE06's, mostly for Si, Ge and GaN, and no gate oxide or silicon nitride was checked.", "levels": "Passed in HSE06 and DD-r²SCAN, and missed in the other two. 55 of 57 were found, and missed by 0.13 eV on average (10% of the gap), and by up to 0.67. DD-r²SCAN's missed by 0.13, HISS's by 0.18 and r²SCAN's by 0.28. Differences within a host missed by 0.14 eV, which is 90% of their mean size, though those over 0.2 eV had the right sign in 93% of pairs. The only three in oxides (Ga₂O₃ and ZnO) were all about 0.4 eV too shallow (34 to 71% of their depth). HSE06's gaps of GaN and AlN are 8% too narrow, and the other hybrids' 5 to 16% too wide. Oxides' gaps may be further off.", "relaxation_energies": "Missed. 20 were too large by 0.17 eV on average (53% of the measured mean), as an offset and not a factor, and the other hybrids' were larger still. In GaN about 0.07 eV of that comes from how the measured ones are defined. Changes within a host were good to 28%, and those over 0.1 eV had the right sign in 96% of pairs. Ten phonon energies were 37% too low, largely as they leave out the ions beyond the cell.", "light": "Missed. All 16 energies were too low, by 0.45 eV on average (17%; DD-r²SCAN's missed by 12% and HISS's by 11%) and by up to 1.3 in ZnO, though changes over 0.2 eV within a host all had the right sign. Ten widths in GaN were within 11% on average, but their order was unreliable.", "cross_sections": "Missed badly. 30 of 44 got a value. The 16 that release under three times their relaxation energy were off by a median factor of 10, and by up to 10⁵. The other 14 were off by a median factor of about 6,000, and by up to 10¹⁰ or more, nearly all too low, as were all 7 at attractive centres.", "barriers": "Missed. The cross-sections' own had a value for only 11, which missed by 0.02 eV on average, or as much as their size. Of the 16 classical barriers on the curves, 8 were under 0.1 eV, and the rest were 0.12 to 2.3 eV. So a high barrier or a small cross-section here doesn't show that the real capture is slow."}, "known_error": "A random sample, of 69 levels of 25 defects, was repeated in HSE06 in a cell about twice as large, at one k-point. In gaps over 2 eV the levels moved by 0.3% of the gap on average, the relaxation energies by 1.5% of their mean and the barriers by 5% of theirs. In narrower gaps those were 1.3%, 7% and 27%, the last mostly in a few cases. Cross-sections typically moved under twofold, but at worst by over 10⁵ (in Ge). By the later, fuller set of those repeats, about one in nine distances between the minima, and one in seven Huang–Rhys factors, moved by 10% or more. Searching 26 crossings in all coordinates changed their barriers by about 20% of their mean, and lowered 5 by over 0.1 eV. In a small cell, VASP's HSE06 repeated 172 sums of the two relaxation energies to 0.3% of their mean in the wider gaps, and to 0.5% in the narrower. In one more it ended in another electronic state, and was 55% higher. A barrier that rests on an extended curve is rough. Searching 61 defects again, with three times the random moves, found a lower state at 7 of their 183 stable charges (4%).", "definitions": "Q is the mass-weighted distance along the straight line from the higher charge's minimum (x = 0) to the lower's (x = 1). A charge's relaxation energy is its energy at the other's structure above its own minimum. Its phonon energy is from the cell's curvature along Q about that minimum, and its Huang–Rhys factor counts the phonons in its relaxation. A barrier on the curves is the least classical energy at which the two states meet, with the carrier at its band's edge. Tunnelling or a crossing off the line can make a real activation energy far lower, and a repulsive centre's field adds to it. Marcus's is (released − λ)²/4λ, for the mean relaxation energy λ, where the two are within twofold. A capture is inverted if it releases more than the final charge's relaxation energy. Light's energies are vertical ones, between the level and that band's edge. They're given where they lie in the gap and both charges keep the carrier on the defect, and don't show that it glows. A width is at half height, for a Gaussian. It takes one vibration along the line for all those in the cell, and so is narrower than they would give wherever soft and stiff ones both take part. A cross-section is for direct capture by many phonons alone, into one final structure, and is the coefficient over √(3kT/m), with the density-of-states mass. It leaves out capture through excited or hydrogen-like states, other vibrations, Auger capture and light, so a real one can be far larger. The carrier is taken to be in its band, though many oxides trap holes by themselves. A host's atom between the sites, with an empty site beside it, has sometimes just swung aside by about 1 Å, with its bonds whole. A small v is a vacancy.", "notes_with_values_in_HSE06_unless_they_name_another_method": ["In this host HSE06 traps a hole with no defect, about 0.35 eV from its band's edge. So a defect binds one only by as much as its level is deeper than that.", "Some of these results are doubtful; see the notes after them."], "band_gap_eV": {"HSE06": 5.62, "DD-r²SCAN": 6.33, "HISS": 6.49, "r²SCAN": 4.47}, "level_above_valence_band_eV": {"HSE06": 1.55, "DD-r²SCAN": 1.7, "HISS": 2.08, "r²SCAN": 0.36}, "distance_between_the_minima_u½Å": {"HSE06": 4.68, "DD-r²SCAN": 5.02, "HISS": 5.33, "r²SCAN": 6.32}, "longest_move_of_an_atom_Å": {"HSE06": 0.66, "DD-r²SCAN": 0.68, "HISS": 0.73, "r²SCAN": 0.92}, "part_of_each_relaxation_energy_from_ions_beyond_the_cell_eV": 0.29, "states": [{"charge": 0, "net_spin_μB": 0, "structure_in_HSE06": "One O lies between the sites, with 1 O at 1.45 Å, 1 Hf at 2.08 Å and 1 Zr at 2.21 Å. One La lies on a 7-fold site of Hf, with 8 O at 2.21 to 3.23 Å. One La lies on a 7-fold site of Hf, with 8 O at 2.33 to 2.96 Å. A 4-fold site of O is empty, 1.09 Å from the O, 2.35 Å from the La and 4.32 Å from the La.", "relaxation_is_a_rough_one_from_an_extended_curve_in": "HSE06, DD-r²SCAN, HISS and r²SCAN", "relaxation_energy_eV": {"HSE06": 2.5, "DD-r²SCAN": 2.65, "HISS": 3.49, "r²SCAN": 1.7}, "phonon_energy_meV": {"HSE06": 68, "DD-r²SCAN": 68, "HISS": 74, "r²SCAN": 64}, "Huang_Rhys_factor": {"HSE06": 36.0, "DD-r²SCAN": 38.0, "HISS": 47.0, "r²SCAN": 26.0}}, {"charge": -1, "net_spin_μB": 1, "structure_in_HSE06": "One La lies on a 7-fold site of Hf, with 8 O at 2.24 to 2.98 Å. One La lies on a 7-fold site of Hf, with 8 O at 2.23 to 3.02 Å. Those two atoms are 3.72 Å apart.", "relaxation_energy_eV": {"HSE06": 3.92, "DD-r²SCAN": 4.14, "HISS": 4.31, "r²SCAN": 3.89}, "phonon_energy_meV": {"HSE06": 28, "DD-r²SCAN": 28, "HISS": 29, "r²SCAN": 28}, "Huang_Rhys_factor": {"HSE06": 130.0, "DD-r²SCAN": 140.0, "HISS": 140.0, "r²SCAN": 130.0}}], "electron_capture": {"reaction": "La_Hf–La_Hf(0) + e⁻ → La_Hf–La_Hf(-1)", "centre": "neutral", "energy_released_eV": {"HSE06": 4.07, "DD-r²SCAN": 4.63, "HISS": 4.41, "r²SCAN": 4.11}, "barrier_rests_on_an_extended_curve_in": "HSE06, DD-r²SCAN, HISS and r²SCAN", "barrier_on_the_curves_eV": {"HSE06": 0.0, "DD-r²SCAN": "0.0 to 0.1, by where the extension begins", "HISS": 0.01, "r²SCAN": "0.0 to 0.1, by where the extension begins"}, "Marcus's_barrier_eV": {"HSE06": 0.06, "DD-r²SCAN": 0.11, "HISS": 0.02}, "emitted_light_eV": {"HSE06": 0.15, "DD-r²SCAN": 0.49, "HISS": 0.1, "r²SCAN": 0.21}, "no_cross_section": "No usable electron–phonon coupling was obtained."}, "hole_capture": {"reaction": "La_Hf–La_Hf(-1) + h⁺ → La_Hf–La_Hf(0)", "centre": "attractive", "energy_released_eV": {"HSE06": 1.55, "DD-r²SCAN": 1.7, "HISS": 2.08, "r²SCAN": 0.36}, "barrier_rests_on_an_extended_curve_in": "r²SCAN", "Marcus's_barrier_eV": {"HSE06": 0.21, "DD-r²SCAN": 0.21, "HISS": 0.21}, "absorbed_light_that_frees_the_carrier_eV": {"HSE06": 5.47, "DD-r²SCAN": 5.84, "HISS": 6.39, "r²SCAN": 4.25}, "doubts_on_the_cross_section": "The coupling was taken at a minimum beyond the stretch over which the curves follow one orbital, so it may be another orbital's. An attractive centre often captures much faster through its hydrogen-like states.", "direct_multiphonon_cross_section_at_300_K_cm²": {"HSE06": 1.3e-17, "DD-r²SCAN": 1.9e-17, "HISS": 4.5e-19}, "its_range_among_the_hybrids_in_decades": 1.6, "in_HSE06": {"coupling_eV_per_u½Å": 0.022, "coupling_taken_at": "La_Hf–La_Hf(0)", "Sommerfeld_factor_at_300_K": 9.0, "coefficient_at_300_K_cm³_per_s": 9.6e-11, "cross_section_cm²": {"150 K": 7.4e-20, "450 K": 1.2e-16}, "its_activation_energy_near_300_K_eV": 0.17}}, "agreement_between_methods": {"the_level_lies": {"in the gap's lower half": "HSE06, DD-r²SCAN, HISS and r²SCAN"}, "the_lower_barrier_on_the_curves_is": {"the electron's": "HSE06 and HISS"}, "the_electron's_capture_is": {"inverted": "HSE06, DD-r²SCAN, HISS and r²SCAN"}, "the_hole's_capture_is": {"not inverted": "HSE06, DD-r²SCAN, HISS and r²SCAN"}, "range_of_λ_among_the_hybrids_as_percent_of_its_mean": 20}, "atoms_in_HSE06": {"orbital_that_takes_the_carrier": "By Löwdin's projections at x = 0.5 and one k-point, which can make like atoms differ, it has 43% on O2 (mostly p) and 37% on O1 (mostly p), and 2% on the half of the atoms that is furthest from the defect.", "bonds_and_near_distances_that_change_most_Å_from_0_to_-1": ["O2–O1 1.450 → 2.331", "O1–La1 3.231 → 2.602", "Zr2–O1 3.013 → 2.452", "Hf1–O3 2.938 → 3.159", "O10–La1 2.809 → 2.979", "O3–La2 2.378 → 2.230"], "columns": "atom | place at x = 0, in Å from the defect's middle | move to x = 1, in Å | moments at x = 0 and 1, in μB | Bader charges likewise", "nearest_atoms": ["O1 | 0.14 -2.12 -0.67 | -0.11 0.65 -0.04 | 0.00 0.24 | -0.74 -1.23", "La1 | -1.39 0.37 0.70 | 0.08 -0.06 -0.07 | 0.00 0.00 | 2.17 2.18", "La2 | 1.34 2.81 0.62 | 0.03 0.09 0.02 | 0.00 0.00 | 2.19 2.18", "O2 | 0.46 -3.47 -0.24 | 0.10 -0.19 0.12 | 0.00 0.63 | -0.76 -0.96", "O3 | 0.67 0.69 -0.22 | 0.03 0.27 -0.02 | 0.00 0.03 | -1.35 -1.33", "Hf1 | 1.65 -1.90 0.75 | -0.10 -0.04 -0.09 | 0.00 0.00 | 2.75 2.77", "O4 | -2.08 2.25 -0.23 | -0.01 -0.03 0.00 | 0.00 0.00 | -1.36 -1.36", "Zr1 | -1.61 -2.17 -2.01 | 0.09 0.06 0.05 | 0.00 0.00 | 2.71 2.73", "O5 | -2.69 -0.90 2.03 | 0.02 0.03 -0.01 | 0.00 0.00 | -1.37 -1.37", "O6 | -0.04 4.12 1.95 | -0.01 0.02 0.02 | 0.00 0.00 | -1.37 -1.37", "O7 | -0.45 1.47 2.56 | -0.02 -0.02 0.00 | 0.00 0.00 | -1.36 -1.36", "O8 | 3.35 1.90 -0.24 | 0.04 0.03 0.03 | 0.00 0.00 | -1.36 -1.36", "O9 | 2.12 1.93 2.68 | -0.01 0.02 0.03 | 0.00 0.00 | -1.34 -1.35", "Zr2 | 1.26 0.32 -2.05 | -0.07 -0.05 0.04 | 0.00 0.00 | 2.68 2.70", "O10 | -3.15 1.88 2.29 | -0.03 0.03 0.03 | 0.00 0.00 | -1.39 -1.39", "Zr3 | 1.17 -4.77 -2.03 | 0.00 0.01 0.03 | 0.00 0.00 | 2.73 2.73"]}, "curves_in_HSE06": {"columns": "x | Q in u½Å | the cell's energy in eV above its own minimum, of La_Hf–La_Hf(0) | of La_Hf–La_Hf(-1). Brackets mark a point that the curve leaves out, as one charge's electrons are changing their state there or before it, and a dash one that wasn't obtained.", "points": ["-0.36 | -1.68 | 2.664 | –", "-0.29 | -1.34 | 1.451 | –", "-0.20 | -0.95 | 0.632 | –", "-0.14 | -0.65 | 0.260 | (4.331)", "0.00 | 0.00 | 0.000 | (3.637)", "0.17 | 0.78 | 0.234 | 2.423", "0.33 | 1.56 | 0.725 | 1.339", "0.50 | 2.34 | 1.255 | 0.649", "0.67 | 3.12 | 1.685 | 0.255", "0.83 | 3.90 | 1.955 | 0.059", "1.00 | 4.68 | (2.091) | 0.000", "1.25 | 5.86 | (2.198) | 0.131", "1.54 | 7.18 | (2.479) | 0.644", "1.77 | 8.26 | – | 1.367", "2.06 | 9.65 | – | 2.891"]}, "host_crystal": {"primitive_cell_Å": ["0.0000 5.0511 0.0000", "-0.0077 0.0000 5.0781", "5.2654 0.0000 -0.0080"], "supercell_matrix": [[-2, 1, -1], [1, -2, -1], [-1, -2, 1]], "nearest_image_Å": 12.5, "means_over_directions_in_r²SCAN": {"optical_permittivity": 4.88, "static_permittivity": 23.6, "mean_longitudinal_optical_phonon_meV": 83}, "masses_of_one_band_and_valley_in_HSE06": {"electron": {"density_of_states": 1.8, "harmonic_mean": 1.8}, "hole": {"density_of_states": 2.5, "harmonic_mean": 1.7}}}, "notes_on_the_results": {"notes_with_values_in_HSE06_unless_they_name_another_method": ["This La_Hf–La_Hf(-1) lies 0.18 eV above the lowest that was found at that charge, and so is metastable. The level between the two charges' lowest states is at 1.37 eV from the valence band's edge.", "La_Hf–La_Hf(-1) is never the lowest charge (a negative U), by at least 0.23 eV: 0 and -2 are equal at 1.14 eV from the valence band's edge.", "In the search for starts this pair at -1 lay above its separated parts at every Fermi level, so there it isn't bound, and would last only while they can't move.", "In HSE06, DD-r²SCAN, HISS and r²SCAN the carrier changes its orbital on the defect between the minima. The curves keep to one orbital, so barriers beyond that change are less sure.", "In HSE06, DD-r²SCAN, HISS and r²SCAN an atom moves by over 0.6 Å, so one straight vibration describes the change only roughly.", "In r²SCAN an atom ended over 0.25 Å from its start, so the values are for another structure than HSE06's."]}, "run_times": ["HSE06 relaxation and search for lower electronic states in our DFT code, 4 runs (144 atoms): 29 to 43 s each on one H100.", "HSE06 in our DFT code: both charges' relaxations, the points of both curves, and the searches for lower electronic states (144 atoms): 333 s on one H100.", "HSE06 relaxation of the perfect supercell, and band edges in the primitive cell, in our DFT code (144 atoms): 24 s on one H200.", "HSE06 electron–phonon couplings with the band edges in our DFT code (144 atoms): 60 s on one H100.", "DD-r²SCAN in our DFT code: both charges' relaxations, the points of both curves, and the searches for lower electronic states (144 atoms): 322 s on one H100.", "DD-r²SCAN relaxation of the perfect supercell, and band edges in the primitive cell, in our DFT code (144 atoms): 24 s on one H200.", "HISS in our DFT code: both charges' relaxations, the points of both curves, and the searches for lower electronic states (144 atoms): 404 s on one H100.", "HISS relaxation of the perfect supercell, and band edges in the primitive cell, in our DFT code (144 atoms): 34 s on one H200.", "r²SCAN in our DFT code: both charges' relaxations, the points of both curves, and the searches for lower electronic states (144 atoms): 1,164 s on 32 vCPUs (Intel Xeon 6975P-C).", "r²SCAN relaxation of the perfect supercell, and band edges in the primitive cell, in our DFT code (144 atoms): 17 s on 32 vCPUs (AMD EPYC)."]}